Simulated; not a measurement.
{"material": "NiGa on InGaP₂(001)", "family": "semiconductors under one contact", "design": {"semiconductor": "InGaP2", "face": "(001)", "contact": "NiGa"}, "name": "NiGa on InGaP₂(001)", "semiconductor": "InGaP2", "semiconductor_face": "(001)", "contact": "NiGa", "contact_structure": "CsCl type", "contact_space_group": "Pm-3m", "spin": "none, so any magnetic order is left out", "terminating_element": null, "segregated_element": null, "method": "Periodic cells of alternating semiconductor and contact, each with two interfaces and its own orientation of the contact, which takes the strain. The learned potential PET-MAD chose each cell's endings and arrangement. Our DFT code then relaxed all but the semiconductor's middle in r²SCAN (PAW, 480 eV). A barrier joins r²SCAN's Fermi level to the bulk's HSE06 band edges through the electrostatic potential in that middle, with spin–orbit coupling in the valence edge. It and the interface energy are means of the cell's two interfaces. The interface energy is against the bulk semiconductor and the strained contact, whose strain energy is the learned potential's, at the chemical potentials given, which are in the middle of any range that is left free, and against the pure element for any added atoms. That with no reservoir has each cell at the potentials that favour it least, of those that the two crystals allow with the difference between the two mixed elements held as given. A relaxation has settled once its forces are under 0.12 eV/Å and the next step promises under 0.03 eV, or once they are under 0.35 eV/Å and two steps have gained under 0.03 eV.", "check_against_measurements": {"summary": "The calculated electron barriers were compared with 84 published values, for cleanly laid metals and a few silicides on 16 semiconductors, and their difference between two semiconductors under one contact was 0.42 eV off (root mean square), or 0.38 eV without two partly finished cases. Diamond, SiC, GaN and ZnO were then set aside, as their barriers had been 0.6 to 1.2 eV off in separate checks of changing the contact, and on the other eleven it was 0.30 eV off, against 0.58 eV for predicting none, with barriers that were 0.16 eV too low on average, and nearly 0.4 eV on ZnS, ZnTe and CdTe. The difference between two contacts on one III–V crystal was worse than predicting none, and so was that between two nitrides or other such compounds on Si or Ge. On Ge, counting a later comparison, six of the seven contacts that were calculated under 0.35 eV measure 0.49 to 0.60. The ordered alloys, InAs, GaSb, AlSb, AlP, BP, BAs, BeTe, CdSe, the polar faces of CdS, compound contacts on any of these but Si and Ge, hole barriers, interface energies and the effect of changing the face are unchecked.", "properties": {"electron barrier": {"bar": "missed, with an error in a change of 0.42 eV, against a bar of 0.40 and 1.50 for predicting no change, once two partly finished cases are counted", "least_change_taken_as_resolved": "0.45 eV"}}, "failed": {"a barrier's change between two contacts on one III–V crystal": "an error in a change of 0.22 eV, against a bar of 0.40 and 0.17 for predicting no change", "a barrier's change between two nitrides or other such compounds on Si or Ge": "an error in a change of 0.36 eV, against a bar of 0.40 and 0.26 for predicting no change"}}, "notes": ["with one cell, the barrier is that of the arrangement found, and another search could give a different one", "every interface is clean and at 0 K; the search lets the outer 3 to 4 Å of each crystal mix, which for a reactive metal can take up most or all of the contact, as that may be only 11 Å thick", "the search is short and can miss the lowest arrangement, and the barriers have no image lowering or band bending", "the k-mesh is shifted to leave out the zone's centre, so states at a band's very edge aren't sampled; a negative barrier means that the Fermi level lies in the band, and its size is rough", "VASP supplied the band edges' small steps from the k-mesh to the true extrema, and the spin–orbit shift", "the two mixed elements' chemical potentials differ as the energies of formation of InP and GaP do, or as nearly as the contact allows", "InGaP₂ is an ordered crystal, which stands for the alloy with equal parts"], "caution": "Some of these results are doubtful; see the notes after them.", "electron_barrier_eV": 0.77, "hole_barrier_eV": 0.96, "hse06_band_gap_eV": 1.73, "interface_energy_J_per_m2": 0.43, "interface_energy_with_no_reservoir_J_per_m2": 0.65, "values_are": "means over the cells", "cells_without_a_result": 0, "barrier_standard_error_eV": 0.14, "barrier_standard_error_is": "from the 0.14 eV by which such a contact's cells usually scatter", "chemical_potentials_against_the_elements_eV": {"In": -0.21, "Ga": -0.51, "P": -0.49, "Ni": -0.21}, "cells": [{"contact_face": "(100)", "contact_strains_percent": [-1.7, -1.7], "area_angstrom2": 64.1, "formula": "Ga48In16Ni36P36", "electron_barrier_eV": 0.77, "hole_barrier_eV": 0.96, "interface_energy_J_per_m2": 0.43, "rough_electron_barriers_at_the_semiconductors_upper_and_lower_faces_from_the_field_in_its_middle_eV": [0.82, 0.72], "k_mesh": [4, 4, 1], "largest_force_eV_per_angstrom": 0.036, "relaxation_settled": true, "thickest_mixed_layer_angstrom": 0.0, "contact_atoms": 68, "contact_atoms_over_3.6_angstrom_from_the_semiconductors": 48, "structure_from_the_learned_potential": {"lattice_angstrom": [[8.004, 0.0, 0.0], [0.0, 8.004, 0.0], [2.008, -2.016, 36.884]], "species": ["Ni", "Ni", "Ni", "Ni", "Ni", "Ni", "Ni", "Ni", "Ga", "Ga", "Ga", "Ga", "Ga", "Ga", "Ga", "Ga", "Ni", "Ni", "Ni", "Ni", "Ni", "Ni", "P", "P", "P", "P", "In", "In", "In", "In", "P", "P", "P", "P", "Ga", "Ga", "Ga", "Ga", "P", "P", "P", "P", "In", "In", "In", "In", "P", "P", "P", "P", "Ga", "Ga", "Ga", "Ga", "P", "P", "P", "P", "In", "In", "In", "In", "P", "P", "P", "P", "Ga", "Ga", "Ga", "Ga", "P", "P", "P", "P", "In", "In", "In", "In", "P", "P", "P", "P", "Ga", "Ga", "Ga", "Ga", "P", "P", "P", "P", "Ni", "Ni", "Ni", "Ni", "Ni", "Ni", "Ga", "Ga", "Ga", "Ga", "Ga", "Ga", "Ga", "Ga", "Ni", "Ni", "Ni", "Ni", "Ni", "Ni", "Ni", "Ni", "Ga", "Ga", "Ga", "Ga", "Ga", "Ga", "Ga", "Ga", "Ni", "Ni", "Ni", "Ni", "Ni", "Ni", "Ni", "Ni", "Ga", "Ga", "Ga", "Ga", "Ga", "Ga", "Ga", "Ga"], "cartesian_positions_angstrom": [[1.999, 6.004, -15.523], [1.998, 2.002, -15.515], [6.0, 2.002, -15.493], [6.0, 6.005, -15.496], [4.031, 8.005, -15.468], [4.032, 4.004, -15.468], [7.967, 4.004, -15.469], [7.966, 0.0, -15.469], [1.997, 4.006, -14.102], [1.996, 8.003, -14.101], [6.0, 8.004, -13.981], [6.0, 4.003, -13.981], [4.049, 2.003, -13.942], [7.951, 2.003, -13.942], [4.048, 6.006, -13.942], [7.953, 6.005, -13.942], [3.948, 8.008, -12.59], [3.949, 4.006, -12.59], [0.047, 4.004, -12.587], [0.047, 0.002, -12.587], [2.001, 2.006, -12.553], [2.001, 6.008, -12.543], [5.999, 4.007, -11.532], [5.999, 8.008, -11.532], [1.998, 4.005, -11.462], [1.998, 0.007, -11.462], [6.005, 2.006, -10.003], [6.005, 6.008, -10.003], [2.004, 6.01, -9.754], [2.004, 2.009, -9.752], [7.941, 2.006, -8.33], [7.942, 6.008, -8.331], [4.068, 2.007, -8.329], [4.068, 6.009, -8.329], [-0.011, 0.005, -7.023], [-0.011, 4.008, -7.023], [4.019, 8.01, -7.022], [4.019, 4.008, -7.022], [6.006, -0.0, -5.709], [6.006, 4.002, -5.709], [2.004, 8.004, -5.732], [2.004, 4.002, -5.732], [6.003, 6.003, -4.164], [6.003, 2.001, -4.164], [2.001, 6.003, -4.164], [2.001, 2.001, -4.164], [8.004, 6.003, -2.616], [0.0, 2.001, -2.616], [4.002, 6.003, -2.616], [4.002, 2.001, -2.616], [0.0, 0.0, -1.308], [0.0, 4.002, -1.308], [4.002, 8.004, -1.308], [4.002, 4.002, -1.308], [6.003, 0.0, 0.0], [6.003, 4.002, 0.0], [2.001, 8.004, 0.0], [2.001, 4.002, 0.0], [6.003, 6.003, 1.549], [6.003, 2.001, 1.549], [2.001, 6.003, 1.549], [2.001, 2.001, 1.549], [8.004, 6.003, 3.098], [0.0, 2.001, 3.098], [4.002, 6.003, 3.098], [4.002, 2.001, 3.098], [0.0, 0.0, 4.406], [0.0, 4.002, 4.406], [4.002, 8.004, 4.406], [4.002, 4.002, 4.406], [6.004, -0.005, 5.717], [6.004, 3.996, 5.706], [2.002, 7.999, 5.717], [2.002, 3.996, 5.706], [1.998, 2.003, 7.263], [6.0, 2.003, 7.262], [1.999, 5.991, 7.262], [6.001, 5.991, 7.262], [4.0, 5.951, 8.81], [-0.003, 2.03, 8.811], [-0.002, 5.951, 8.81], [4.0, 2.03, 8.811], [-0.002, 7.992, 9.999], [4.0, 7.992, 9.999], [4.0, 3.99, 10.213], [-0.002, 3.99, 10.213], [1.998, 7.984, 11.445], [6.0, 7.984, 11.445], [1.999, 3.983, 11.51], [6.002, 3.983, 11.51], [4.0, 7.988, 12.558], [-0.002, 7.988, 12.558], [2.0, 1.924, 12.593], [6.002, 1.924, 12.593], [2.001, 6.041, 12.593], [6.003, 6.041, 12.593], [-0.001, 2.036, 13.939], [-0.0, 5.932, 13.94], [4.001, 2.036, 13.938], [4.002, 5.932, 13.939], [2.001, 3.984, 13.963], [6.003, 3.984, 13.963], [6.002, 7.986, 14.1], [1.999, 7.986, 14.1], [2.002, 2.022, 15.463], [6.004, 2.022, 15.463], [6.006, 5.946, 15.463], [2.003, 5.947, 15.464], [0.001, 3.984, 15.49], [4.003, 3.984, 15.487], [0.0, 7.987, 15.513], [4.002, 7.987, 15.509], [6.004, 7.987, 16.959], [4.005, 5.987, 16.95], [6.005, 3.985, 16.976], [4.004, 1.984, 16.951], [2.003, 7.988, 16.959], [0.003, 5.987, 16.952], [2.004, 3.986, 16.976], [0.002, 1.984, 16.952], [4.005, 7.988, 18.437], [2.007, 5.992, 18.438], [4.006, 3.986, 18.437], [2.007, 1.981, 18.439], [0.003, 7.988, 18.44], [6.003, 5.992, 18.438], [0.003, 3.987, 18.439], [6.003, 1.981, 18.439], [6.005, 7.989, 19.927], [4.005, 5.99, 19.916], [6.006, 3.988, 19.924], [4.006, 1.985, 19.916], [2.006, 7.989, 19.927], [0.003, 5.989, 19.902], [2.005, 3.988, 19.924], [0.003, 1.986, 19.902]]}, "structure_relaxed_in_r2scan": {"lattice_angstrom": [[8.004, 0.0, 0.0], [0.0, 8.004, 0.0], [2.005, -2.017, 36.891]], "species": ["Ni", "Ni", "Ni", "Ni", "Ni", "Ni", "Ni", "Ni", "Ga", "Ga", "Ga", "Ga", "Ga", "Ga", "Ga", "Ga", "Ni", "Ni", "Ni", "Ni", "Ni", "Ni", "P", "P", "P", "P", "In", "In", "In", "In", "P", "P", "P", "P", "Ga", "Ga", "Ga", "Ga", "P", "P", "P", "P", "In", "In", "In", "In", "P", "P", "P", "P", "Ga", "Ga", "Ga", "Ga", "P", "P", "P", "P", "In", "In", "In", "In", "P", "P", "P", "P", "Ga", "Ga", "Ga", "Ga", "P", "P", "P", "P", "In", "In", "In", "In", "P", "P", "P", "P", "Ga", "Ga", "Ga", "Ga", "P", "P", "P", "P", "Ni", "Ni", "Ni", "Ni", "Ni", "Ni", "Ga", "Ga", "Ga", "Ga", "Ga", "Ga", "Ga", "Ga", "Ni", "Ni", "Ni", "Ni", "Ni", "Ni", "Ni", "Ni", "Ga", "Ga", "Ga", "Ga", "Ga", "Ga", "Ga", "Ga", "Ni", "Ni", "Ni", "Ni", "Ni", "Ni", "Ni", "Ni", "Ga", "Ga", "Ga", "Ga", "Ga", "Ga", "Ga", "Ga"], "cartesian_positions_angstrom": [[1.999, 6.004, -15.519], [1.999, 2.002, -15.532], [6.001, 2.002, -15.468], [6.001, 6.004, -15.456], [4.048, 8.004, -15.472], [4.048, 4.003, -15.472], [7.954, 4.003, -15.472], [7.954, -0.0, -15.472], [1.999, 3.998, -14.112], [1.999, 8.01, -14.111], [6.001, 8.007, -13.983], [6.001, 4.0, -13.983], [4.038, 2.002, -13.928], [7.964, 2.002, -13.928], [4.044, 6.004, -13.926], [7.958, 6.004, -13.926], [3.956, 8.006, -12.581], [3.956, 4.002, -12.581], [0.042, 4.002, -12.581], [0.042, 0.002, -12.581], [2.0, 2.003, -12.52], [2.0, 6.005, -12.548], [6.001, 4.001, -11.533], [6.001, 8.008, -11.533], [1.999, 4.008, -11.478], [1.999, -0.003, -11.477], [6.004, 2.002, -10.018], [6.004, 6.004, -10.022], [2.002, 6.005, -9.772], [2.002, 2.003, -9.774], [7.942, 2.002, -8.348], [7.941, 6.004, -8.348], [4.065, 2.002, -8.347], [4.067, 6.004, -8.348], [-0.01, 0.001, -7.034], [-0.01, 4.003, -7.034], [4.014, 8.005, -7.033], [4.014, 4.003, -7.033], [6.004, 0.0, -5.71], [6.004, 4.002, -5.71], [2.002, 8.004, -5.729], [2.002, 4.003, -5.729], [6.003, 6.003, -4.164], [6.003, 2.001, -4.164], [2.001, 6.003, -4.164], [2.001, 2.001, -4.164], [8.004, 6.003, -2.616], [0.0, 2.001, -2.616], [4.002, 6.003, -2.616], [4.002, 2.001, -2.616], [0.0, 0.0, -1.308], [0.0, 4.002, -1.308], [4.002, 8.004, -1.308], [4.002, 4.002, -1.308], [6.003, 0.0, 0.0], [6.003, 4.002, 0.0], [2.001, 8.004, 0.0], [2.001, 4.002, 0.0], [6.003, 6.003, 1.549], [6.003, 2.001, 1.549], [2.001, 6.003, 1.549], [2.001, 2.001, 1.549], [8.004, 6.003, 3.098], [0.0, 2.001, 3.098], [4.002, 6.003, 3.098], [4.002, 2.001, 3.098], [0.0, 0.0, 4.406], [0.0, 4.002, 4.406], [4.002, 8.004, 4.406], [4.002, 4.002, 4.406], [6.003, -0.004, 5.722], [6.003, 3.998, 5.712], [2.001, 8.0, 5.722], [2.001, 3.998, 5.712], [2.0, 2.002, 7.271], [6.003, 2.002, 7.271], [2.0, 5.993, 7.272], [6.003, 5.993, 7.272], [4.002, 5.956, 8.824], [-0.0, 2.03, 8.825], [-0.0, 5.955, 8.826], [4.002, 2.03, 8.823], [-0.0, 7.994, 10.017], [4.002, 7.994, 10.014], [4.002, 3.992, 10.228], [-0.0, 3.992, 10.231], [1.999, 7.989, 11.458], [6.006, 7.989, 11.458], [2.003, 3.988, 11.514], [6.001, 3.988, 11.514], [4.002, 7.99, 12.541], [0.0, 7.99, 12.559], [2.003, 1.941, 12.573], [6.002, 1.941, 12.574], [2.003, 6.034, 12.574], [6.002, 6.033, 12.574], [0.001, 2.033, 13.924], [0.001, 5.94, 13.924], [4.003, 2.029, 13.928], [4.003, 5.945, 13.928], [2.005, 3.987, 13.971], [6.002, 3.987, 13.971], [6.0, 7.989, 14.106], [2.006, 7.989, 14.106], [2.001, 2.035, 15.47], [6.006, 2.035, 15.47], [6.006, 5.938, 15.47], [2.001, 5.938, 15.47], [0.002, 3.986, 15.447], [4.004, 3.987, 15.459], [0.001, 7.989, 15.5], [4.003, 7.989, 15.515], [6.008, 7.989, 16.951], [4.004, 5.978, 16.942], [6.008, 3.987, 16.972], [4.004, 1.995, 16.943], [2.0, 7.989, 16.951], [0.002, 5.978, 16.94], [2.0, 3.987, 16.972], [0.002, 1.995, 16.94], [4.004, 7.988, 18.44], [2.006, 5.992, 18.442], [4.004, 3.987, 18.447], [2.006, 1.981, 18.442], [0.002, 7.988, 18.434], [6.002, 5.992, 18.442], [0.002, 3.987, 18.441], [6.002, 1.981, 18.442], [6.016, 7.989, 19.941], [4.004, 5.985, 19.928], [6.016, 3.987, 19.944], [4.004, 1.988, 19.928], [1.992, 7.989, 19.941], [0.002, 5.984, 19.912], [1.993, 3.987, 19.944], [0.002, 1.989, 19.912]]}}], "notes_on_the_results": {"notes": ["the search could add or remove atoms at the chemical potentials given, as if from a reservoir, and the interface energy includes what that gained; had the two crystals been their only source, with pure elements left over or the alloy's proportions shifted, the same cells would give 0.65 J/m², or less if those elements reacted in turn", "along (001) this ordered alloy is a stack of pure planes, and the search tried only three of each face's four endings, so which parent compound's layer meets the contact, and a surplus of up to a plane, may come from that limit or from only a slight preference"]}, "run_times": ["structure search with the learned potential PET-MAD, 4 runs (106 to 179 atoms): 510 to 1,205 s each on 16 vCPUs (AMD EPYC).", "r²SCAN relaxation in our DFT code (136 atoms): 103 s on 16 vCPUs (AMD EPYC).", "r²SCAN single point in our DFT code (136 atoms): 1,417 s on 16 vCPUs (Intel Xeon)."]}